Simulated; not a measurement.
{"formula": "TlCuPS3", "space_group": "P2_1/c", "property": "Seebeck coefficient against doping and temperature", "of": {"carriers": "electrons"}, "method": {"name": "Boltzmann equation at a constant relaxation time, on HSE06's bands with spin–orbit coupling, as our own script fitted them to its levels and r²SCAN's", "program": "The DFT code and BoltzTraP2 26.3.1", "known_error": "In our only tests with gaps over 1 eV in r²SCAN, on three oxides and TiCoSb, whose gaps reach 2.2 eV, it fell short of all 14 measured coefficients, typically by a third."}, "notes": ["BoltzTraP2 interpolated the bands from 219 k-points that symmetry leaves distinct, and misses further points near the edges by about 2 meV.", "Each mass is that of one parabolic band with as many electrons and the same conductivity or Seebeck coefficient.", "The values without an axis are for grains of all orientations side by side. In so low a symmetry the axes are the conductivity's principal ones, which are found anew at each doping and temperature.", "While one sign of carrier conducts, the coefficient depends on how the relaxation time changes with energy, and not on its length. The second set of values has scattering in proportion to the density of states, which in doped crystals missed measurements by more, nearly always falling short, and sometimes had the wrong sign.", "Doping only moves the Fermi level in the static crystal's bands, which is crude at 10²¹ per cm³. Phonon drag and polarons are left out, and whether the crystal can be so doped or so heated isn't calculated.", "The remaining notes are on the crystal's structure and ground state.", "r²SCAN puts Cu's and Ag's filled d levels too high, so such a compound's gap is typically 0.6 to 1.1 eV too narrow, and can close.", "With spin–orbit coupling a gap in r²SCAN is usually too narrow, so it needn't be nearer the real one than the gap without."], "caution": "Some of these results are doubtful; see the notes after them.", "structure": {"cell": {"a": 7.498, "b": 8.754, "c": 11.095, "beta": 130.9}, "sites": [["Tl", "4e", 0.1913, 0.0235, 0.2592], ["Cu", "4e", 0.4163, 0.1663, 0.7392], ["P", "4e", 0.4253, 0.606, 0.4259], ["S", "4e", 0.1887, 0.5299, 0.199], ["S", "4e", 0.282, 0.7244, 0.5038], ["S", "4e", 0.29, 0.222, 0.018]], "relaxed_in": "r²SCAN", "starting_structure": "a calculated one from the Materials Project"}, "values": {"net_doping_per_cm3": [1e+18, 1e+19, 1e+20, 1e+21], "seebeck_coefficient_microvolt_per_K": {"300 K": [-414, -223, -81, -43], "600 K": [-526, -332, -166, -70], "900 K": [-608, -411, -230, -92]}, "seebeck_coefficient_with_scattering_by_density_of_states_microvolt_per_K": {"300 K": [-357, -170, -29, -19], "600 K": [-446, -251, -75, -12], "900 K": [-508, -312, -126, -17]}, "seebeck_coefficient_by_axis_microvolt_per_K": {"best conducting": {"300 K": [-417, -227, -87, -46], "600 K": [-536, -341, -177, -72], "900 K": [-618, -421, -239, -90]}, "second": {"300 K": [-415, -224, -82, -36], "600 K": [-526, -331, -164, -62], "900 K": [-604, -407, -225, -87]}, "third": {"300 K": [-408, -217, -69, -47], "600 K": [-508, -313, -145, -77], "900 K": [-589, -393, -214, -103]}}, "conductivity_over_relaxation_time_1e18_per_ohm_m_s": {"300 K": [0.05, 0.49, 4.2, 24], "600 K": [0.042, 0.41, 3.6, 22], "900 K": [0.033, 0.33, 3.0, 20]}, "conductivity_over_relaxation_time_by_axis_1e18_per_ohm_m_s": {"best conducting": {"300 K": [0.069, 0.68, 6.0, 41], "600 K": [0.06, 0.6, 5.4, 38], "900 K": [0.05, 0.5, 4.7, 33]}, "second": {"300 K": [0.041, 0.4, 3.5, 18], "600 K": [0.034, 0.34, 3.0, 17], "900 K": [0.027, 0.27, 2.4, 15]}, "third": {"300 K": [0.041, 0.39, 3.0, 12], "600 K": [0.031, 0.3, 2.5, 12], "900 K": [0.022, 0.22, 1.9, 11]}}, "fermi_level_above_the_conduction_band_bottom_eV": {"300 K": [-0.06, 0.01, 0.13, 0.33], "600 K": [-0.18, -0.06, 0.09, 0.32], "900 K": [-0.34, -0.16, 0.03, 0.3]}, "conductivity_mass_in_electron_masses": {"300 K": [0.56, 0.57, 0.67, 1.2], "600 K": [0.67, 0.68, 0.78, 1.3], "900 K": [0.85, 0.86, 0.94, 1.4]}, "seebeck_mass_in_electron_masses": {"300 K": [0.54, 0.54, 0.61, 1.5], "600 K": [0.64, 0.66, 0.77, 1.2], "900 K": [0.81, 0.82, 0.89, 1.1]}, "highest_power_factor_over_relaxation_time_1e10_W_per_m_K2_s": {"300 K": 5.2, "600 K": 13, "900 K": 21}, "doping_at_that_power_factor_per_cm3": {"300 K": 7e+20, "600 K": 5e+20, "900 K": 4e+20}, "seebeck_coefficient_at_that_power_factor_microvolt_per_K": {"300 K": -54, "600 K": -99, "900 K": -141}, "with_a_coefficient_of_at_least_100_microvolt_per_K": {"highest_power_factor_over_relaxation_time_1e10_W_per_m_K2_s": {"300 K": 2.9, "600 K": 13}, "doping_at_that_power_factor_per_cm3": {"300 K": 3e+19, "600 K": 5e+20}, "seebeck_coefficient_at_that_power_factor_microvolt_per_K": {"300 K": -135, "600 K": -100}}, "gap_of_these_bands_eV": 2.7}, "ground_state": {"method": "r²SCAN", "program": "dft", "energy_above_hull_meV_per_atom": 0, "magnetic_order": "none"}, "notes_on_the_results": {"notes": ["The bands are r²SCAN's, corrected by a fit to HSE06's own levels at 47 k-points. Near the edges the fit misses a point that is left out of it by about 12 meV, on average.", "The bands have a gap of 2.70 eV, against a gap of 2.02 eV in r²SCAN with spin–orbit coupling.", "Within 0.3 eV of their bottom, the conduction bands have minima at Γ (one valley) and at the zone-boundary point k = (0.5, 0.5, −0.5) (one valley, 0.19 eV higher). Here k is in the reciprocal axes of the conventional cell. Near the valence band's top the fit misses one of HSE06's own levels by 40 meV. Valleys with a barrier of under 15 meV between them count as one.", "The highest power factor is sought among the dopings of 10¹⁷ to 10²¹ per cm³ that give the coefficient the carriers' own sign, and leave the Fermi level within 0.5 eV of the gap. At 300 and 600 K its coefficient is under 100 μV/K in size, so the carriers' own conduction of heat would leave a poor thermoelectric."]}, "run_times": {"this_property": ["r²SCAN+SOC single point with band energies, 7 runs (24 atoms, 3×3×3 k-mesh): from 38 s (bands at 5 k-points) to 2.5 min (bands at 54 k-points) on 16 vCPUs (Intel Xeon), summing to 9.8 min.", "Gaussian-process model of a hybrid's correction to the bands, 4 runs: 2 to 3 s each on 4 vCPUs, summing to 9 s.", "HSE06+SOC single point with band energies, 7 runs (24 atoms, 8 k-points, bands at 6 k-points, light settings): 2.4 to 3.2 min each on 32 vCPUs (Intel Xeon), summing to 20 min.", "BoltzTraP2, band interpolation and Boltzmann transport (24 atoms, 21 bands, 219 irreducible k-points): 7 s on 4 vCPUs (AMD EPYC).", "BoltzTraP2, band interpolation and search for valleys (24 atoms, 21 bands, 219 irreducible k-points): 4 s on 4 vCPUs (AMD EPYC).", "Together these used 14 vCPU-hours."]}}